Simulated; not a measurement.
{"formula": "BaTe2", "space_group": "I4/mcm", "property": "large polarons", "method": {"name": "r²SCAN+rVV10, by Fröhlich's model and Feynman's solution of it, from the band masses, the Born charges and the vibrations at Γ, with the response to a field in r²SCAN", "program": "dft", "known_error": "In our tests on six simple semiconductors and halides, the electrons' coupling lay within 20% of the value that follows from measurements in five (listed by Devreese, arXiv:cond-mat/0004497) and was half of it in CuCl (whose measured phonon we took from memory), and holes, edges of d or f bands and compounds of Pb, Bi or Po weren't tested."}, "notes": ["Spin–orbit coupling is left out. Where an edge is made of the levels of Te, other than s levels, it can change that carrier's mass severalfold, and the other values change with the mass.", "Masses are in electron masses, at the polar phonons' energy from each band edge, and α is the Fröhlich coupling. The model leaves out short-range forces, which can trap a carrier whatever its α.", "Here k is in the reciprocal vectors of the cell that is given.", "The remaining notes are on the crystal's structure and ground state.", "Without spin–orbit coupling, a narrow gap in r²SCAN+rVV10 of a compound of Sb, Te, Hg or Tl can be too wide as well as too narrow."], "caution": "Some of these results are doubtful; see the notes after them.", "structure": {"cell": {"a": 7.204, "c": 8.925}, "sites": [["Ba", "4a", 0, 0, 0.25], ["Te", "8h", 0.1368, 0.6368, 0]], "relaxed_in": "r²SCAN+rVV10", "starting_structure": "a calculated one from the Materials Project"}, "values": {"electron_frohlich_coupling": 1.02, "electron_polaron_binding_meV": 16, "electron_polaron_mass_m_e": 0.51, "hole_frohlich_coupling": 0.942, "hole_polaron_binding_meV": 15, "hole_polaron_mass_m_e": 0.48, "mean_longitudinal_polar_phonon_meV": 15}, "ground_state": {"method": "r²SCAN+rVV10", "program": "dft", "energy_above_hull_meV_per_atom": 0, "magnetic_order": "none"}, "notes_on_the_results": {"notes": ["ε∞ is 7.51 and ε₀ is 11.0, and 1/ε∞ − 1/ε₀, as a mean over directions, is 0.0441. The longitudinal polar modes that screen most lie at about 16 meV.", "Electrons, at a point near k = (0.28, 0.28, 0): the conductivity mass is 0.41, and α uses ⟨√m⟩² = 0.56. Summed over the polar modes, α is 1.02, and with a mean phonon of 15 meV the length √(ħ/2mω) is 20.9 Å. The polaron is bound by 16.0 meV, and its mass is 0.51. With the band's anisotropy, the coupling adds to the polaron's mass, to first order, as α = 1.23 would in a round band. By direction and band, the masses run from about 0.21 to 1.3 or more, so one mass stands for them only roughly.", "Holes, at the zone-boundary point k = (0, 0, 1): the conductivity mass is 0.40, and α uses ⟨√m⟩² = 0.46. Summed over the polar modes, α is 0.94, and with a mean phonon of 16 meV the length √(ħ/2mω) is 23.2 Å. The polaron is bound by 14.8 meV, and its mass is 0.48. By direction and band, the masses run from about 0.29 to 1.7 or more, so one mass stands for them only roughly.", "Each band within 0.12 eV of an edge is calculated out to 0.4 Å⁻¹ from it, and interpolated smoothly between the calculated directions. The conductivity mass is from the carriers' mean squared speed in those bands, by Boltzmann's weights. Their kT is set to two fifths of the phonons' energy, so that a parabolic band's current would be carried at that energy.", "For the coupling and the range of masses, a band is taken as a parabola in each direction, which understates α and the polaron's mass where it flattens further out. Where it doesn't reach the phonons' energy, the parabola is fitted where it comes nearest to that, and is rough. In the coupling, a split-off band counts by its Boltzmann factor at 300 K, or is left out if it's over 0.04 eV away and flat in some direction. A polaron's mass is the conductivity mass times the factor that Feynman's whole solution gives for the ellipsoid that best fits its band.", "The lowest vibration at Γ, at 15 cm⁻¹, is too near zero to tell whether the crystal would distort.", "With so narrow a calculated gap, ε∞ and a light band's mass can be far off, and the polarons' values with them.", "The remaining notes are on the crystal's structure and ground state.", "Learned potentials relaxed some other structures of this formula and put them higher, and DFT didn't calculate them, so one may still be lower."]}, "run_times": {"this_property": ["r²SCAN+rVV10 finite-difference Γ-point phonons with their ground state (6 atoms, 75 k-points): 13 s on 16 vCPUs (AMD EPYC).", "r²SCAN DFPT permittivity and Born charges with their ground state (6 atoms, 75 k-points, 7×7×7 k-mesh for the density and further k-points of its own for the field's response): 83 s on 4 vCPUs (AMD EPYC).", "r²SCAN+rVV10 single point with band energies, 3 runs (6 atoms, 5×5×5 k-mesh): from 5 s (bands at 5 k-points) to 14 s (bands at 92 k-points) on 4 vCPUs (AMD EPYC), summing to 28 s.", "Together these used 11 vCPU-minutes."]}}